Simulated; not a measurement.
{"formula": "As2O5", "space_group": "P2_12_12_1", "property": "point defect", "of": {"defect": "N on O's site", "site": ["O", "4a", 0.2109, 0.2233, 0.2525]}, "method": {"name": "r²SCAN supercell at one k-point, searched from several starting structures in PBEsol, corrected for its size, and set against HSE06's band edges", "program": "VASP 6.6.1, with our DFT code for the band edges and the permittivity, our DFT code for the search for higher spins, and pydefect 0.10.1 for the correction", "known_error": "Twenty-four acceptors' levels were 0.26 eV from measured ones on average, and mostly too deep; formation energies were 0.5 eV off for Schottky and Frenkel pairs, nearly all in halides, and a like calculation of neutral oxygen vacancies was 0.8 eV off."}, "notes": ["Charges from +1 to −1 were calculated, in a supercell of 84 atoms whose images lie 9.7 Å apart. There, at one mean-value k-point, away from Γ, VASP relaxed eleven defect structures with PBEsol, and then, with r²SCAN, the best at each charge that the defect held. A relaxation stops, often at its first step in the second functional, once it is predicted to gain under 4 meV more in the first or 8 meV in the second, and that gain is counted. One that runs out of steps may have up to 50 meV left. The size correction (after Kumagai and Oba) uses a static permittivity of 7.9 to 10.5 by axis. Of three sites it is on the one that is lowest at a charge of −1, by 0.04 and 0.52 eV in PBEsol. Its other charges were started only there, and on another site its levels may differ. Of the five sites that O has, only three were calculated.", "The remaining notes are on the crystal's structure and ground state.", "The gap in r²SCAN is typically 20 to 30% too narrow, by our tests."], "caution": "Some of these results are doubtful; see the notes after them.", "values": {"host_band_gap_eV": 3.77, "stable_charges": null, "transition_levels": [{"charges": "+1/0", "above_valence_band_eV": null, "below_conduction_band_eV": null}, {"charges": "0/-1", "above_valence_band_eV": 2.41, "below_conduction_band_eV": 1.36}], "formation_energy_with_fermi_level_at_valence_band_top_eV": {"+1": null, "0": 4.21, "-1": 6.62}, "formation_energy_with_fermi_level_in_mid_gap_eV": 4.21, "growth_for_these_energies": {"chemical_potentials_from_elements_at_0_K_eV": {"N": -1.03, "O": -1.03}, "in_equilibrium_with": ["N₂ gas at 1000 K and 1 bar", "solid AsO₂ from the Materials Project"]}, "unpaired_electrons": {"+1": null, "0": 1, "-1": 0}, "capture_of_a_carrier": {"charge_before": -1, "captures": "hole", "zero_phonon_line_eV": 2.41, "relaxation_energy_eV": null, "mean_phonon_energy_meV": null, "huang_rhys_factor": null, "classical_barrier_to_nonradiative_capture_eV": null, "emission_peak_if_radiative_eV": null, "emission_width_at_300_K_eV": null}}, "structure": {"cell": {"a": 4.643, "b": 8.49, "c": 8.692}, "sites": [["As", "4a", 0.1156, 0.0326, 0.284], ["As", "4a", 0.1221, 0.6528, 0.902], ["O", "4a", 0.0492, 0.0049, 0.4748], ["O", "4a", 0.0965, 0.3161, 0.5408], ["O", "4a", 0.1392, 0.1088, 0.7538], ["O", "4a", 0.1755, 0.52, 0.3306], ["O", "4a", 0.2109, 0.2233, 0.2525]], "relaxed_in": "r²SCAN", "starting_structure": "a measured one from the Crystallography Open Database"}, "ground_state": {"method": "r²SCAN", "program": "our DFT code", "energy_above_hull_meV_per_atom": 0, "magnetic_order": "none"}, "notes_on_the_results": {"notes": ["Aligned by the mean electrostatic potential, HSE06's valence-band top lies 0.91 eV below r²SCAN's, and its conduction-band bottom 0.38 eV above r²SCAN's, whose gap is 2.48 eV with the supercell's settings. Unless it is said below, a deep level stays put while those edges move, so its depth changes by that edge's shift.", "At a charge of −1, it has 2 As at 1.70 to 1.79 Å, where O had 2 As at 1.70 to 1.84 Å. At a charge of 0, with one unpaired electron and 81% of the atoms' spin on one N, it has 2 As at 1.81 to 1.90 Å, where O had 2 As at 1.70 to 1.84 Å. At a charge of +1, it has 2 As at 1.80 to 1.87 Å, where O had 2 As at 1.70 to 1.84 Å.", "By these energies the crystal can't form from O₂ at 1000 K and 1 bar (−1.10 eV for O), so the growth that needs the least of that gas is taken, whether or not it is the best.", "Where a closed shell's last filled and first empty orbitals lay close in energy and were at least partly localised, our DFT code relaxed it in r²SCAN both without spin and as a triplet. For the charge of +1, where they lay 0.11 eV apart, the triplet puts a hole into the valence band, and so isn't counted as a state of the defect; its total energy is 0.55 eV lower than the closed shell's. With the true, wider gap the defect might hold such a triplet, so the spin at +1 is unsure in r²SCAN. No state with opposed spins and no net moment was sought.", "For the charge of +1 the higher spin is passed over only for how its spread carriers are counted. With the true, wider gap the defect might hold them otherwise than in r²SCAN, and that spin might then be the lower. So the energy at a charge of +1 turns on that, and isn't settled. That leaves the list of stable charges and the level (+1/0) unsettled.", "At a charge of −1 the defect can capture a hole from the valence-band top, which frees 2.41 eV. The energy that the atoms then give to phonons is uncertain, since before they move the captured carrier may lie partly in a band, so it isn't given, and nor is what follows from it. Any error in HSE06's gap passes into these energies. The hole is taken from its band's edge, though by this method it first traps itself in this crystal, by 0.84 eV, which would lower the zero-phonon line by as much.", "This method gives each carrier all of its band edge's move from r²SCAN to HSE06, or none of it, though a carrier may really take a part. Carriers that several atoms near the defect share are given none, which may leave the calculated state too low at a charge of +1. So the energy at a charge of +1 turns on that, and isn't settled. That leaves the same results unsettled.", "By this method, the last hole at a charge of +1 is bound hardly more deeply, if at all, than one that traps itself in the perfect crystal, which gains 0.84 eV with its self-interaction avoided. So it may belong or pass to the host, and that charge may not be stable. Only the nearest neighbours are listed, so longer bonds may be left out. HSE06 often makes so wide a gap too narrow, by a few tenths of an eV or, in the widest, by over 2 eV, so levels may lie further from one edge or both than is given, and one just inside the true gap may be missed. The edges' error also passes into the formation energies of charged states, and of those with a shallow or localised carrier.", "With two or more holes, this defect may have a lower structure than the search found, since the atoms around it can then bond or move in more ways than were tried. So the values that this is likeliest to change aren't given, and the others are for the structures that were found."]}, "run_times": {"this_property": ["Our DFT code, r²SCAN single point (28 atoms, 45 k-points): 20 s on 4 vCPUs (Intel Xeon).", "Our DFT code, HSE06 single point (28 atoms, 45 k-points): 86 s on 16 vCPUs (AMD EPYC).", "Our DFT code, r²SCAN single point with band energies (28 atoms, 72 k-points, bands at 4 k-points): 37 s on 4 vCPUs (Intel Xeon).", "Our DFT code, r²SCAN DFPT Γ-point phonons, permittivity and Born charges with their ground state (28 atoms, 54 k-points, further k-points of its own for the field's response): 2.8 min on 16 vCPUs (AMD EPYC).", "pydefect, finite-size charge corrections, 12 runs: 2 to 3 s each on 4 vCPUs, summing to 26 s.", "Our DFT code, r²SCAN relaxation of a supercell's atoms, to compare its spins, 2 runs (84 atoms, 1 k-point, 4 steps): 2.5 min and 4.5 min (spin-polarised) on 4 vCPUs (Intel Xeon).", "Its runs, timed or not, include those on the perfect crystal, and any on an element, but not those behind its hull of competing phases."]}}